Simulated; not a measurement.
{"formula": "Mg4VPt15", "space_group": "P4/mmm", "property": "electric field gradients and quadrupole couplings", "method": {"name": "r²SCAN", "program": "dft", "known_error": "These runs use the DFT code's usual PAW data, as the ground state did."}, "notes": ["The gradients are for atoms at rest. Vzz is the tensor's principal value of largest size. A coupling is the size of eQVzz/h, for the isotope's tabulated quadrupole moment Q (Stone, IAEA, INDC(NDS)-0833, 2021). A site's number counts its element's sites in the structure's order.", "Spin–orbit coupling is left out, which can move the gradients at and beside Pt. In our tests it moved some heavy elements' by next to nothing, and Bi's in Bi₂Se₃ by over half.", "The gradients are those of the magnetic state, whose order, uneven filling of the orbitals or slight distortion can give a site a gradient or an asymmetry that the structure's symmetry forbids. Where it makes a site's atoms differ, the largest is given. An NQR line leaves out the hyperfine field of that order, which would split it.", "The remaining notes are on the crystal's structure and ground state.", "r²SCAN can give a metal moments that are too large, or that the real one lacks, and can choose the wrong order."], "caution": "Some of these results are doubtful; see the notes after them.", "structure": {"cell": {"a": 3.917, "c": 19.607}, "sites": [["Mg", "2g", 0, 0, 0.2002], ["Mg", "2g", 0, 0, 0.3993], ["V", "1a", 0, 0, 0], ["Pt", "1c", 0.5, 0.5, 0], ["Pt", "2e", 0, 0.5, 0.5], ["Pt", "2h", 0.5, 0.5, 0.1981], ["Pt", "2h", 0.5, 0.5, 0.3996], ["Pt", "4i", 0, 0.5, 0.0964], ["Pt", "4i", 0, 0.5, 0.2992]], "relaxed_in": "r²SCAN", "starting_structure": "a guess, made by putting other elements into another crystal's structure, and relaxing or resizing it with learned potentials"}, "values": {"sites": {"Mg1": {"Vzz_1e21_V_per_m2": 0.11, "asymmetry": 0.0, "isotope": "25Mg", "quadrupole_coupling_size_MHz": 0.55, "highest_NQR_line_MHz": 0.165}, "Mg2": {"Vzz_1e21_V_per_m2": 0.03}, "V": {"Vzz_1e21_V_per_m2": null}, "Pt1": {"Vzz_1e21_V_per_m2": -9.54, "asymmetry": 0.0, "Vzz_axis": "along c"}, "Pt2": {"Vzz_1e21_V_per_m2": -7.34, "asymmetry": 0.15, "Vzz_axis": "at right angles to c"}, "Pt3": {"Vzz_1e21_V_per_m2": -5.48, "asymmetry": 0.0, "Vzz_axis": "along c"}, "Pt4": {"Vzz_1e21_V_per_m2": -7.32, "asymmetry": 0.0, "Vzz_axis": "along c"}, "Pt5": {"Vzz_1e21_V_per_m2": -6.39, "asymmetry": 0.06, "Vzz_axis": "at right angles to c"}, "Pt6": {"Vzz_1e21_V_per_m2": -6.63, "asymmetry": 0.15, "Vzz_axis": "at right angles to c"}}}, "ground_state": {"method": "r²SCAN", "program": "dft", "energy_above_hull_meV_per_atom": 1, "magnetic_order": "antiferromagnetic", "kind_of_order_is_decided_in_this_method": false}, "notes_on_the_results": {"notes": ["In 10²¹ V/m², Vzz comes out as −0.46 (asymmetry 0.00) at V. That isn't given as a value, since it changes much with the k-points.", "At Pt2, a coarser mesh of k-points changes the gradient by 9%.", "At Pt3, a coarser mesh of k-points changes the gradient by 6%.", "By Löwdin's projections in the DFT code, Pt1's d orbitals hold 8.93 electrons, and dxy + dx²−y² − (dxz + dyz)/2 − dz² is −0.01, with z along the axis of Vzz; Pt2's d orbitals hold 9.08 electrons, and dxy + dx²−y² − (dxz + dyz)/2 − dz² is +0.14, with z along the axis of Vzz; Pt4's d orbitals hold 9.08 electrons, and dxy + dx²−y² − (dxz + dyz)/2 − dz² is +0.15, with z along the axis of Vzz. These counts move charge from anions to cations, so they compare only between sites with like neighbours, and to about 0.03 electron. A positive imbalance makes Vzz more positive, but uneven p orbitals, which aren't counted, often outweigh it.", "The gradient at Pt1, Pt2, Pt3, Pt4, Pt5 and Pt6 is what is left of large parts that cancel.", "At Mg1 and Mg2, a coarser mesh of k-points may change the gradient by up to a quarter, or by 0.04 × 10²¹ V/m² where it is small.", "We haven't compared a gradient at Pt1, Pt2, Pt3, Pt4, Pt5 and Pt6 with measurement, so the known error doesn't cover it.", "At Mg2 the asymmetry comes out as 0.00, and 25Mg's coupling and highest NQR line as 0.166 and 0.05 MHz. Only Vzz is given as a value, and it shows only that the gradient is near zero, since in a metal so small a one may be mostly the k-mesh's noise.", "The remaining notes are on the crystal's structure and ground state.", "The magnetic order is undecided, since the lowest states are too close to rank with confidence."]}, "run_times": {"this_property": ["r²SCAN single point with electric field gradients (40 atoms, 200 k-points, spin-polarised): 3.7 min on 16 vCPUs (Intel Xeon).", "r²SCAN single point with electric field gradients on a coarser k-mesh as a check, 3 runs (40 atoms, 128 k-points, spin-polarised): 1.9 to 2.4 min each on 16 vCPUs (Intel Xeon), summing to 6.6 min.", "r²SCAN search for the lowest filling of the orbitals with electric field gradients on a coarser k-mesh as a check (40 atoms, 128 k-points, spin-polarised): 25 min on 16 vCPUs (Intel Xeon).", "r²SCAN single point (40 atoms, 200 k-points, spin-polarised): 3.1 min on 16 vCPUs (AMD EPYC).", "Together these used 10 vCPU-hours."]}}